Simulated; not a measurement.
{"formula": "BaCu2(PO4)2", "space_group": "P-1", "property": "infrared spectrum", "method": {"name": "r²SCAN, from the harmonic vibrations at Γ and the Born charges, with those charges from Berry phases, and with the electronic permittivity in HSE06", "program": "dft", "known_error": "In our tests of r²SCAN on 200 measured infrared and Raman lines of 41 crystals, half of the frequencies were within 1.6% and nine in ten within 7%, soft ones worst, but no intensity was compared with a measurement; none of those tests was on a magnet."}, "notes": ["In our tests HSE06's electronic permittivity was 5% below the measured one in MnO, and 7 to 25% below PBEsol+U's in four oxides.", "By symmetry, the optical modes are 78Ag, seen in Raman spectra alone; and 75Au, seen in infrared spectra alone.", "Only a few kinds of bond are examined in naming a mode's motion, so it may also stretch others.", "The lines are at their harmonic, transverse frequencies. Stability away from Γ wasn't calculated. Intensities are areas, averaged over directions and for a mole of the formula as it's written. A relative one has the largest as 100, and is null where symmetry forbids the line. Only the main shares of the kinetic energy are given.", "The remaining notes are on the crystal's structure and ground state.", "r²SCAN can choose the wrong magnetic order, or give one to a crystal that really has none."], "caution": "The crystal's structure or ground state is in some doubt; see the notes after the results.", "structure": {"cell": {"a": 9.228, "b": 9.326, "c": 10.51, "alpha": 107.01, "beta": 101.34, "gamma": 115.26}, "sites": [["Ba", "2i", 0.2269, 0.2547, 0.0271], ["Ba", "2i", 0.2595, 0.2578, 0.5024], ["Cu", "2i", 0.0137, 0.6611, 0.3051], ["Cu", "2i", 0.1434, 0.7984, 0.8128], ["Cu", "2i", 0.4204, 0.7473, 0.209], ["Cu", "2i", 0.4689, 0.8122, 0.6973], ["P", "2i", 0.21, 0.924, 0.1422], ["P", "2i", 0.2115, 0.9282, 0.6301], ["P", "2i", 0.2903, 0.555, 0.3652], ["P", "2i", 0.3016, 0.5801, 0.8734], ["O", "2i", 0.0681, 0.7918, 0.1678], ["O", "2i", 0.0606, 0.8456, 0.4885], ["O", "2i", 0.1317, 0.9146, 0.9931], ["O", "2i", 0.1459, 0.3643, 0.3014], ["O", "2i", 0.1415, 0.603, 0.84], ["O", "2i", 0.159, 0.9909, 0.7572], ["O", "2i", 0.2258, 0.392, 0.7576], ["O", "2i", 0.2334, 0.6849, 0.3552], ["O", "2i", 0.2451, 0.7867, 0.6593], ["O", "2i", 0.2878, 0.1171, 0.2514], ["O", "2i", 0.3427, 0.5722, 0.0197], ["O", "2i", 0.3775, 0.914, 0.1603], ["O", "2i", 0.3691, 0.0722, 0.6251], ["O", "2i", 0.4143, 0.572, 0.2802], ["O", "2i", 0.3992, 0.6078, 0.522], ["O", "2i", 0.459, 0.7178, 0.8652]], "relaxed_in": "r²SCAN", "starting_structure": "a calculated one from the Materials Project"}, "values": {"infrared_active_lines": 75, "strongest_line_cm-1": 1024, "its_intensity_km_per_mol": 1161, "total_intensity_km_per_mol": 7621, "highest_polar_longitudinal_frequency_cm-1": 1181, "lines": [{"frequency_cm-1": 45, "symmetry": "Ag", "relative_intensity": null, "raman_active": true, "kinetic_energy": "O 34%, Cu 31%, Ba 30%"}, {"frequency_cm-1": 50, "symmetry": "Ag", "relative_intensity": null, "raman_active": true, "kinetic_energy": "Ba 75%"}, {"frequency_cm-1": 57, "symmetry": "Au", "relative_intensity": 1, "raman_active": false, "kinetic_energy": "Ba 62%, O 21%"}, {"frequency_cm-1": 63, "symmetry": "Ag", "relative_intensity": null, "raman_active": true, "kinetic_energy": "O 34%, Cu 29%, Ba 27%"}, {"frequency_cm-1": 64, "symmetry": "Au", "relative_intensity": 0, "raman_active": false, "kinetic_energy": "Ba 57%, O 25%"}, {"frequency_cm-1": 65, "symmetry": "Ag", "relative_intensity": null, "raman_active": true, "kinetic_energy": "Ba 40%, Cu 26%, O 25%"}, {"frequency_cm-1": 71, "symmetry": "Ag", "relative_intensity": null, "raman_active": true, "kinetic_energy": "Cu 40%, Ba 30%, O 21%"}, {"frequency_cm-1": 71, "symmetry": "Au", "relative_intensity": 0, "raman_active": false, "kinetic_energy": "O 40%, Ba 32%, Cu 21%"}, {"frequency_cm-1": 76, "symmetry": "Ag", "relative_intensity": null, "raman_active": true, "kinetic_energy": "Ba 53%, O 27%"}, {"frequency_cm-1": 80, "symmetry": "Au", "relative_intensity": 0, "raman_active": false, "kinetic_energy": "Ba 58%, Cu 25%"}, {"frequency_cm-1": 80, "symmetry": "Ag", "relative_intensity": null, "raman_active": true, "kinetic_energy": "Cu 41%, O 35%"}, {"frequency_cm-1": 89, "symmetry": "Ag", "relative_intensity": null, "raman_active": true, "kinetic_energy": "Ba 65%, O 21%"}, {"frequency_cm-1": 89, "symmetry": "Ag", "relative_intensity": null, "raman_active": true, "kinetic_energy": "Ba 66%, O 16%"}, {"frequency_cm-1": 90, "symmetry": "Au", "relative_intensity": 0, "raman_active": false, "kinetic_energy": "Cu 41%, O 34%, Ba 21%"}, {"frequency_cm-1": 91, "symmetry": "Ag", "relative_intensity": null, "raman_active": true, "kinetic_energy": "Cu 40%, O 29%, Ba 22%"}, {"frequency_cm-1": 94, "symmetry": "Au", "relative_intensity": 1, "raman_active": false, "kinetic_energy": "Ba 57%, Cu 29%"}, {"frequency_cm-1": 97, "symmetry": "Ag", "relative_intensity": null, "raman_active": true, "kinetic_energy": "Cu 40%, O 33%, Ba 16%"}, {"frequency_cm-1": 99, "symmetry": "Au", "relative_intensity": 1, "raman_active": false, "kinetic_energy": "Cu 45%, O 31%, Ba 15%"}, {"frequency_cm-1": 100, "symmetry": "Ag", "relative_intensity": null, "raman_active": true, "kinetic_energy": "O 35%, Ba 27%, Cu 25%"}, {"frequency_cm-1": 102, "symmetry": "Ag", "relative_intensity": null, "raman_active": true, "kinetic_energy": "O 43%, Cu 32%, P 17%"}, {"frequency_cm-1": 107, "symmetry": "Au", "relative_intensity": 0, "raman_active": false, "kinetic_energy": "Ba 41%, Cu 38%, O 17%"}, {"frequency_cm-1": 109, "symmetry": "Ag", "relative_intensity": null, "raman_active": true, "kinetic_energy": "O 48%, Cu 23%"}, {"frequency_cm-1": 109, "symmetry": "Au", "relative_intensity": 2, "raman_active": false, "kinetic_energy": "O 41%, Cu 27%, Ba 24%"}, {"frequency_cm-1": 114, "symmetry": "Au", "relative_intensity": 6, "raman_active": false, "kinetic_energy": "O 50%, Ba 25%, Cu 16%"}, {"frequency_cm-1": 115, "symmetry": "Ag", "relative_intensity": null, "raman_active": true, "kinetic_energy": "Cu 59%, O 31%"}, {"frequency_cm-1": 125, "symmetry": "Au", "relative_intensity": 1, "raman_active": false, "kinetic_energy": "O 51%, Cu 27%"}, {"frequency_cm-1": 127, "symmetry": "Au", "relative_intensity": 3, "raman_active": false, "kinetic_energy": "O 35%, Cu 33%, Ba 24%"}, {"frequency_cm-1": 128, "symmetry": "Ag", "relative_intensity": null, "raman_active": true, "kinetic_energy": "Cu 50%, O 32%"}, {"frequency_cm-1": 132, "symmetry": "Au", "relative_intensity": 7, "raman_active": false, "kinetic_energy": "O 42%, Cu 39%"}, {"frequency_cm-1": 133, "symmetry": "Au", "relative_intensity": 0, "raman_active": false, "kinetic_energy": "O 50%, Cu 24%"}, {"frequency_cm-1": 134, "symmetry": "Ag", "relative_intensity": null, "raman_active": true, "kinetic_energy": "O 35%, Cu 33%, Ba 24%"}, {"frequency_cm-1": 142, "symmetry": "Au", "relative_intensity": 8, "raman_active": false, "kinetic_energy": "Cu 39%, O 38%, Ba 15%"}, {"frequency_cm-1": 145, "symmetry": "Ag", "relative_intensity": null, "raman_active": true, "kinetic_energy": "Cu 39%, O 33%, Ba 23%"}, {"frequency_cm-1": 150, "symmetry": "Ag", "relative_intensity": null, "raman_active": true, "kinetic_energy": "O 54%, Cu 34%"}, {"frequency_cm-1": 150, "symmetry": "Au", "relative_intensity": 1, "raman_active": false, "kinetic_energy": "O 46%, Cu 38%"}, {"frequency_cm-1": 154, "symmetry": "Ag", "relative_intensity": null, "raman_active": true, "kinetic_energy": "O 61%, Cu 28%"}, {"frequency_cm-1": 156, "symmetry": "Au", "relative_intensity": 1, "raman_active": false, "kinetic_energy": "O 44%, Cu 41%"}, {"frequency_cm-1": 157, "symmetry": "Au", "relative_intensity": 1, "raman_active": false, "kinetic_energy": "Cu 47%, O 43%"}, {"frequency_cm-1": 158, "symmetry": "Ag", "relative_intensity": null, "raman_active": true, "kinetic_energy": "Cu 46%, O 41%"}, {"frequency_cm-1": 164, "symmetry": "Au", "relative_intensity": 0, "raman_active": false, "kinetic_energy": "O 52%, Cu 34%"}, {"frequency_cm-1": 167, "symmetry": "Ag", "relative_intensity": null, "raman_active": true, "kinetic_energy": "O 57%, Cu 31%"}, {"frequency_cm-1": 179, "symmetry": "Au", "relative_intensity": 0, "raman_active": false, "kinetic_energy": "O 58%, Cu 34%"}, {"frequency_cm-1": 181, "symmetry": "Ag", "relative_intensity": null, "raman_active": true, "kinetic_energy": "O 51%, Cu 33%"}, {"frequency_cm-1": 188, "symmetry": "Ag", "relative_intensity": null, "raman_active": true, "kinetic_energy": "O 77%", "motion": "turns PO₄ groups"}, {"frequency_cm-1": 188, "symmetry": "Au", "relative_intensity": 0, "raman_active": false, "kinetic_energy": "O 61%, Cu 24%"}, {"frequency_cm-1": 192, "symmetry": "Au", "relative_intensity": 4, "raman_active": false, "kinetic_energy": "O 70%"}, {"frequency_cm-1": 193, "symmetry": "Ag", "relative_intensity": null, "raman_active": true, "kinetic_energy": "O 69%, Cu 16%"}, {"frequency_cm-1": 198, "symmetry": "Au", "relative_intensity": 1, "raman_active": false, "kinetic_energy": "O 62%, Cu 20%"}, {"frequency_cm-1": 204, "symmetry": "Au", "relative_intensity": 2, "raman_active": false, "kinetic_energy": "O 59%, Cu 24%, P 16%"}, {"frequency_cm-1": 206, "symmetry": "Ag", "relative_intensity": null, "raman_active": true, "kinetic_energy": "O 75%"}, {"frequency_cm-1": 209, "symmetry": "Ag", "relative_intensity": null, "raman_active": true, "kinetic_energy": "O 71%"}, {"frequency_cm-1": 214, "symmetry": "Au", "relative_intensity": 1, "raman_active": false, "kinetic_energy": "O 80%", "motion": "turns PO₄ groups"}, {"frequency_cm-1": 224, "symmetry": "Au", "relative_intensity": 2, "raman_active": false, "kinetic_energy": "O 78%"}, {"frequency_cm-1": 227, "symmetry": "Ag", "relative_intensity": null, "raman_active": true, "kinetic_energy": "O 73%, P 17%"}, {"frequency_cm-1": 229, "symmetry": "Ag", "relative_intensity": null, "raman_active": true, "kinetic_energy": "O 80%"}, {"frequency_cm-1": 237, "symmetry": "Ag", "relative_intensity": null, "raman_active": true, "kinetic_energy": "O 49%, Cu 36%"}, {"frequency_cm-1": 241, "symmetry": "Au", "relative_intensity": 2, "raman_active": false, "kinetic_energy": "O 79%", "motion": "turns PO₄ groups"}, {"frequency_cm-1": 241, "symmetry": "Ag", "relative_intensity": null, "raman_active": true, "kinetic_energy": "O 60%, Cu 25%"}, {"frequency_cm-1": 243, "symmetry": "Au", "relative_intensity": 4, "raman_active": false, "kinetic_energy": "O 54%, Cu 27%, P 19%"}, {"frequency_cm-1": 248, "symmetry": "Au", "relative_intensity": 2, "raman_active": false, "kinetic_energy": "O 68%, P 17%"}, {"frequency_cm-1": 254, "symmetry": "Ag", "relative_intensity": null, "raman_active": true, "kinetic_energy": "O 78%", "motion": "turns PO₄ groups"}, {"frequency_cm-1": 255, "symmetry": "Au", "relative_intensity": 8, "raman_active": false, "kinetic_energy": "O 55%, Cu 28%, P 15%"}, {"frequency_cm-1": 259, "symmetry": "Au", "relative_intensity": 9, "raman_active": false, "kinetic_energy": "O 73%, Cu 21%"}, {"frequency_cm-1": 259, "symmetry": "Ag", "relative_intensity": null, "raman_active": true, "kinetic_energy": "O 59%, Cu 22%, P 18%"}, {"frequency_cm-1": 268, "symmetry": "Ag", "relative_intensity": null, "raman_active": true, "kinetic_energy": "O 65%, Cu 26%"}, {"frequency_cm-1": 274, "symmetry": "Ag", "relative_intensity": null, "raman_active": true, "kinetic_energy": "O 59%, Cu 32%"}, {"frequency_cm-1": 277, "symmetry": "Au", "relative_intensity": 2, "raman_active": false, "kinetic_energy": "O 68%, Cu 23%"}, {"frequency_cm-1": 282, "symmetry": "Au", "relative_intensity": 2, "raman_active": false, "kinetic_energy": "O 79%"}, {"frequency_cm-1": 283, "symmetry": "Ag", "relative_intensity": null, "raman_active": true, "kinetic_energy": "O 67%, Cu 23%"}, {"frequency_cm-1": 291, "symmetry": "Ag", "relative_intensity": null, "raman_active": true, "kinetic_energy": "O 70%, Cu 19%"}, {"frequency_cm-1": 299, "symmetry": "Au", "relative_intensity": 0, "raman_active": false, "kinetic_energy": "O 69%, Cu 24%"}, {"frequency_cm-1": 307, "symmetry": "Ag", "relative_intensity": null, "raman_active": true, "kinetic_energy": "O 70%, P 21%"}, {"frequency_cm-1": 309, "symmetry": "Au", "relative_intensity": 11, "raman_active": false, "kinetic_energy": "O 52%, Cu 32%, P 16%"}, {"frequency_cm-1": 328, "symmetry": "Au", "relative_intensity": 12, "raman_active": false, "kinetic_energy": "O 49%, Cu 41%"}, {"frequency_cm-1": 330, "symmetry": "Ag", "relative_intensity": null, "raman_active": true, "kinetic_energy": "O 54%, Cu 32%"}, {"frequency_cm-1": 333, "symmetry": "Au", "relative_intensity": 4, "raman_active": false, "kinetic_energy": "O 55%, Cu 30%, P 16%"}, {"frequency_cm-1": 337, "symmetry": "Ag", "relative_intensity": null, "raman_active": true, "kinetic_energy": "O 56%, Cu 31%"}, {"frequency_cm-1": 338, "symmetry": "Au", "relative_intensity": 3, "raman_active": false, "kinetic_energy": "O 59%, Cu 28%"}, {"frequency_cm-1": 350, "symmetry": "Ag", "relative_intensity": null, "raman_active": true, "kinetic_energy": "O 48%, Cu 40%"}, {"frequency_cm-1": 350, "symmetry": "Au", "relative_intensity": 4, "raman_active": false, "kinetic_energy": "O 65%, Cu 27%"}, {"frequency_cm-1": 358, "symmetry": "Ag", "relative_intensity": null, "raman_active": true, "kinetic_energy": "O 63%, Cu 27%"}, {"frequency_cm-1": 410, "symmetry": "Ag", "relative_intensity": null, "raman_active": true, "kinetic_energy": "O 96%", "motion": "bends PO₄ groups"}, {"frequency_cm-1": 427, "symmetry": "Au", "relative_intensity": 0, "raman_active": false, "kinetic_energy": "O 93%", "motion": "bends PO₄ groups"}, {"frequency_cm-1": 429, "symmetry": "Au", "relative_intensity": 5, "raman_active": false, "kinetic_energy": "O 88%", "motion": "bends PO₄ groups"}, {"frequency_cm-1": 430, "symmetry": "Ag", "relative_intensity": null, "raman_active": true, "kinetic_energy": "O 92%", "motion": "bends PO₄ groups"}, {"frequency_cm-1": 436, "symmetry": "Au", "relative_intensity": 7, "raman_active": false, "kinetic_energy": "O 87%", "motion": "bends PO₄ groups"}, {"frequency_cm-1": 439, "symmetry": "Au", "relative_intensity": 0, "raman_active": false, "kinetic_energy": "O 91%", "motion": "bends PO₄ groups"}, {"frequency_cm-1": 441, "symmetry": "Ag", "relative_intensity": null, "raman_active": true, "kinetic_energy": "O 90%", "motion": "bends PO₄ groups"}, {"frequency_cm-1": 450, "symmetry": "Ag", "relative_intensity": null, "raman_active": true, "kinetic_energy": "O 86%", "motion": "bends PO₄ groups"}, {"frequency_cm-1": 453, "symmetry": "Ag", "relative_intensity": null, "raman_active": true, "kinetic_energy": "O 93%", "motion": "bends PO₄ groups"}, {"frequency_cm-1": 455, "symmetry": "Au", "relative_intensity": 0, "raman_active": false, "kinetic_energy": "O 92%", "motion": "bends PO₄ groups"}, {"frequency_cm-1": 464, "symmetry": "Au", "relative_intensity": 1, "raman_active": false, "kinetic_energy": "O 90%", "motion": "bends PO₄ groups"}, {"frequency_cm-1": 467, "symmetry": "Ag", "relative_intensity": null, "raman_active": true, "kinetic_energy": "O 88%", "motion": "bends PO₄ groups"}, {"frequency_cm-1": 474, "symmetry": "Ag", "relative_intensity": null, "raman_active": true, "kinetic_energy": "O 89%", "motion": "bends PO₄ groups"}, {"frequency_cm-1": 487, "symmetry": "Ag", "relative_intensity": null, "raman_active": true, "kinetic_energy": "O 90%", "motion": "bends PO₄ groups"}, {"frequency_cm-1": 489, "symmetry": "Au", "relative_intensity": 1, "raman_active": false, "kinetic_energy": "O 89%", "motion": "bends PO₄ groups"}, {"frequency_cm-1": 494, "symmetry": "Au", "relative_intensity": 0, "raman_active": false, "kinetic_energy": "O 86%", "motion": "bends PO₄ groups"}, {"frequency_cm-1": 523, "symmetry": "Au", "relative_intensity": 12, "raman_active": false, "kinetic_energy": "O 76%, P 23%", "motion": "bends PO₄ groups"}, {"frequency_cm-1": 526, "symmetry": "Ag", "relative_intensity": null, "raman_active": true, "kinetic_energy": "O 75%, P 23%", "motion": "bends PO₄ groups"}, {"frequency_cm-1": 533, "symmetry": "Ag", "relative_intensity": null, "raman_active": true, "kinetic_energy": "O 73%, P 25%", "motion": "bends PO₄ groups"}, {"frequency_cm-1": 536, "symmetry": "Au", "relative_intensity": 2, "raman_active": false, "kinetic_energy": "O 74%, P 24%", "motion": "bends PO₄ groups"}, {"frequency_cm-1": 537, "symmetry": "Au", "relative_intensity": 1, "raman_active": false, "kinetic_energy": "O 75%, P 23%", "motion": "bends PO₄ groups"}, {"frequency_cm-1": 539, "symmetry": "Ag", "relative_intensity": null, "raman_active": true, "kinetic_energy": "O 76%, P 22%", "motion": "bends PO₄ groups"}, {"frequency_cm-1": 550, "symmetry": "Ag", "relative_intensity": null, "raman_active": true, "kinetic_energy": "O 83%, P 15%", "motion": "bends PO₄ groups"}, {"frequency_cm-1": 553, "symmetry": "Au", "relative_intensity": 4, "raman_active": false, "kinetic_energy": "O 79%, P 20%", "motion": "bends PO₄ groups"}, {"frequency_cm-1": 554, "symmetry": "Au", "relative_intensity": 8, "raman_active": false, "kinetic_energy": "O 82%, P 15%", "motion": "bends PO₄ groups"}, {"frequency_cm-1": 558, "symmetry": "Ag", "relative_intensity": null, "raman_active": true, "kinetic_energy": "O 78%, P 20%", "motion": "bends PO₄ groups"}, {"frequency_cm-1": 564, "symmetry": "Au", "relative_intensity": 1, "raman_active": false, "kinetic_energy": "O 78%, P 20%", "motion": "bends PO₄ groups"}, {"frequency_cm-1": 569, "symmetry": "Ag", "relative_intensity": null, "raman_active": true, "kinetic_energy": "O 78%, P 20%", "motion": "bends PO₄ groups"}, {"frequency_cm-1": 570, "symmetry": "Ag", "relative_intensity": null, "raman_active": true, "kinetic_energy": "O 80%, P 19%", "motion": "bends PO₄ groups"}, {"frequency_cm-1": 570, "symmetry": "Au", "relative_intensity": 15, "raman_active": false, "kinetic_energy": "O 77%, P 20%", "motion": "bends PO₄ groups"}, {"frequency_cm-1": 590, "symmetry": "Au", "relative_intensity": 6, "raman_active": false, "kinetic_energy": "O 78%, P 19%", "motion": "bends PO₄ groups"}, {"frequency_cm-1": 594, "symmetry": "Ag", "relative_intensity": null, "raman_active": true, "kinetic_energy": "O 79%, P 18%", "motion": "bends PO₄ groups"}, {"frequency_cm-1": 612, "symmetry": "Au", "relative_intensity": 7, "raman_active": false, "kinetic_energy": "O 76%, P 21%", "motion": "bends PO₄ groups"}, {"frequency_cm-1": 616, "symmetry": "Ag", "relative_intensity": null, "raman_active": true, "kinetic_energy": "O 75%, P 22%", "motion": "bends PO₄ groups"}, {"frequency_cm-1": 622, "symmetry": "Au", "relative_intensity": 15, "raman_active": false, "kinetic_energy": "O 74%, P 23%", "motion": "bends PO₄ groups"}, {"frequency_cm-1": 623, "symmetry": "Ag", "relative_intensity": null, "raman_active": true, "kinetic_energy": "O 74%, P 24%", "motion": "bends PO₄ groups"}, {"frequency_cm-1": 624, "symmetry": "Au", "relative_intensity": 4, "raman_active": false, "kinetic_energy": "O 75%, P 22%", "motion": "bends PO₄ groups"}, {"frequency_cm-1": 627, "symmetry": "Ag", "relative_intensity": null, "raman_active": true, "kinetic_energy": "O 75%, P 22%", "motion": "bends PO₄ groups"}, {"frequency_cm-1": 630, "symmetry": "Au", "relative_intensity": 18, "raman_active": false, "kinetic_energy": "O 74%, P 23%", "motion": "bends PO₄ groups"}, {"frequency_cm-1": 640, "symmetry": "Ag", "relative_intensity": null, "raman_active": true, "kinetic_energy": "O 77%, P 19%", "motion": "bends PO₄ groups"}, {"frequency_cm-1": 916, "symmetry": "Au", "relative_intensity": 10, "raman_active": false, "kinetic_energy": "O 80%, P 20%", "motion": "stretches P–O"}, {"frequency_cm-1": 917, "symmetry": "Ag", "relative_intensity": null, "raman_active": true, "kinetic_energy": "O 76%, P 24%", "motion": "stretches P–O"}, {"frequency_cm-1": 919, "symmetry": "Ag", "relative_intensity": null, "raman_active": true, "kinetic_energy": "O 84%, P 16%", "motion": "stretches P–O"}, {"frequency_cm-1": 919, "symmetry": "Au", "relative_intensity": 5, "raman_active": false, "kinetic_energy": "O 85%", "motion": "stretches P–O"}, {"frequency_cm-1": 930, "symmetry": "Ag", "relative_intensity": null, "raman_active": true, "kinetic_energy": "O 80%, P 20%", "motion": "stretches P–O"}, {"frequency_cm-1": 931, "symmetry": "Au", "relative_intensity": 10, "raman_active": false, "kinetic_energy": "O 88%", "motion": "stretches P–O"}, {"frequency_cm-1": 934, "symmetry": "Au", "relative_intensity": 18, "raman_active": false, "kinetic_energy": "O 82%, P 17%", "motion": "stretches P–O"}, {"frequency_cm-1": 935, "symmetry": "Ag", "relative_intensity": null, "raman_active": true, "kinetic_energy": "O 86%", "motion": "stretches P–O"}, {"frequency_cm-1": 940, "symmetry": "Ag", "relative_intensity": null, "raman_active": true, "kinetic_energy": "O 81%, P 19%", "motion": "stretches P–O"}, {"frequency_cm-1": 942, "symmetry": "Au", "relative_intensity": 51, "raman_active": false, "kinetic_energy": "O 71%, P 29%", "motion": "stretches P–O"}, {"frequency_cm-1": 951, "symmetry": "Ag", "relative_intensity": null, "raman_active": true, "kinetic_energy": "O 79%, P 21%", "motion": "stretches P–O"}, {"frequency_cm-1": 954, "symmetry": "Au", "relative_intensity": 29, "raman_active": false, "kinetic_energy": "O 76%, P 24%", "motion": "stretches P–O"}, {"frequency_cm-1": 960, "symmetry": "Au", "relative_intensity": 6, "raman_active": false, "kinetic_energy": "O 70%, P 29%", "motion": "stretches P–O antisymmetrically"}, {"frequency_cm-1": 963, "symmetry": "Ag", "relative_intensity": null, "raman_active": true, "kinetic_energy": "O 72%, P 28%", "motion": "stretches P–O"}, {"frequency_cm-1": 966, "symmetry": "Ag", "relative_intensity": null, "raman_active": true, "kinetic_energy": "O 65%, P 35%", "motion": "stretches P–O antisymmetrically"}, {"frequency_cm-1": 966, "symmetry": "Au", "relative_intensity": 27, "raman_active": false, "kinetic_energy": "O 71%, P 29%", "motion": "stretches P–O antisymmetrically"}, {"frequency_cm-1": 996, "symmetry": "Au", "relative_intensity": 34, "raman_active": false, "kinetic_energy": "O 63%, P 37%", "motion": "stretches P–O antisymmetrically"}, {"frequency_cm-1": 999, "symmetry": "Ag", "relative_intensity": null, "raman_active": true, "kinetic_energy": "O 62%, P 38%", "motion": "stretches P–O antisymmetrically"}, {"frequency_cm-1": 1024, "symmetry": "Au", "relative_intensity": 100, "raman_active": false, "kinetic_energy": "O 63%, P 37%", "motion": "stretches P–O antisymmetrically"}, {"frequency_cm-1": 1024, "symmetry": "Ag", "relative_intensity": null, "raman_active": true, "kinetic_energy": "O 61%, P 39%", "motion": "stretches P–O antisymmetrically"}, {"frequency_cm-1": 1028, "symmetry": "Au", "relative_intensity": 13, "raman_active": false, "kinetic_energy": "O 64%, P 36%", "motion": "stretches P–O antisymmetrically"}, {"frequency_cm-1": 1038, "symmetry": "Ag", "relative_intensity": null, "raman_active": true, "kinetic_energy": "O 63%, P 37%", "motion": "stretches P–O antisymmetrically"}, {"frequency_cm-1": 1055, "symmetry": "Ag", "relative_intensity": null, "raman_active": true, "kinetic_energy": "O 59%, P 41%", "motion": "stretches P–O antisymmetrically"}, {"frequency_cm-1": 1075, "symmetry": "Au", "relative_intensity": 47, "raman_active": false, "kinetic_energy": "O 59%, P 41%", "motion": "stretches P–O antisymmetrically"}, {"frequency_cm-1": 1083, "symmetry": "Ag", "relative_intensity": null, "raman_active": true, "kinetic_energy": "O 59%, P 41%", "motion": "stretches P–O antisymmetrically"}, {"frequency_cm-1": 1086, "symmetry": "Au", "relative_intensity": 4, "raman_active": false, "kinetic_energy": "O 59%, P 41%", "motion": "stretches P–O antisymmetrically"}, {"frequency_cm-1": 1107, "symmetry": "Ag", "relative_intensity": null, "raman_active": true, "kinetic_energy": "O 57%, P 43%", "motion": "stretches P–O antisymmetrically"}, {"frequency_cm-1": 1111, "symmetry": "Au", "relative_intensity": 32, "raman_active": false, "kinetic_energy": "O 57%, P 42%", "motion": "stretches P–O antisymmetrically"}, {"frequency_cm-1": 1114, "symmetry": "Ag", "relative_intensity": null, "raman_active": true, "kinetic_energy": "O 58%, P 42%", "motion": "stretches P–O antisymmetrically"}, {"frequency_cm-1": 1116, "symmetry": "Au", "relative_intensity": 43, "raman_active": false, "kinetic_energy": "O 58%, P 42%", "motion": "stretches P–O antisymmetrically"}, {"frequency_cm-1": 1156, "symmetry": "Ag", "relative_intensity": null, "raman_active": true, "kinetic_energy": "O 58%, P 42%", "motion": "stretches P–O antisymmetrically"}, {"frequency_cm-1": 1160, "symmetry": "Au", "relative_intensity": 7, "raman_active": false, "kinetic_energy": "O 58%, P 42%", "motion": "stretches P–O antisymmetrically"}]}, "ground_state": {"method": "r²SCAN", "program": "dft", "energy_above_hull_meV_per_atom": 18, "magnetic_order": "ferrimagnetic"}, "notes_on_the_results": {"notes": ["The Born charges, as means over directions and each element's atoms, are 2.83 for Ba, 1.98 for Cu, 3.37 for P and −1.69 for O. A line's dipole needn't follow from the mean Born charges, since their principal values run from 1.48 to 2.64 for Cu, from 2.32 to 4.30 for P and from −3.06 to −0.83 for O.", "The remaining notes are on the crystal's structure and ground state.", "Its opposed Cu moments are equal, as in an antiferromagnet, and it counts as ferrimagnetic only because no symmetry relates their sites.", "Without a U, the gap in r²SCAN of a compound with moments on an open d shell can be several times too narrow."]}, "run_times": {"this_property": ["r²SCAN finite-difference Γ-point phonons with their ground state (52 atoms, 48 k-points, spin-polarised): 4.1 h on 16 vCPUs (Intel Xeon).", "r²SCAN single point with Berry-phase polarisation, 157 runs (52 atoms, 4×4×4 k-mesh, spin-polarised): 99 s to 8.3 min each on 16 vCPUs (Intel Xeon), summing to 8.1 h.", "HSE06 single point (52 atoms, 18 k-points, spin-polarised): 9.8 min on 16 vCPUs (Intel Xeon).", "HSE06 DFPT permittivity and Born charges with their ground state (52 atoms, 18 k-points, further k-points of its own for the field's response, spin-polarised): 46 min on 32 vCPUs (Intel Xeon).", "Together these used 221 vCPU-hours."]}}